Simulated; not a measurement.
{"formula": "ZnCr2Se4", "space_group": "Fd-3m", "property": "surface energy and band edges", "of": {"face": "(1 1 1)", "termination": "half a plane of Cr, with Zn at 0.76 Å beneath it as cut"}, "method": {"name": "r²SCAN on a slab", "program": "dft"}, "notes": ["Those differ slightly, which adds to the error of any difference between the runs, and can by itself fail a check.", "The cut leaves half of one plane on each side, and a face that ends in a whole plane can have very different values.", "The cut breaks 6.2 Cr–Se (2.54 Å) and 4.2 Zn–Se (2.45 Å) bonds per nm², for the two new faces together.", "The slab is bare and stoichiometric. A learned potential (PET-OMat) chose its cut and starting positions, from which r²SCAN relaxed it, with its middle held.", "The remaining notes are on the crystal's structure and ground state.", "r²SCAN can choose the wrong magnetic order, or give one to a crystal that really has none."], "caution": "Some of these results are doubtful; see the notes after them.", "values": {"surface_energy_J_per_m2": null, "ionisation_energy_eV": null, "electron_affinity_eV": null}, "structure": {"origin_choice": 2, "cell": {"a": 10.536}, "sites": [["Zn", "8a", 0.125, 0.125, 0.125], ["Cr", "16d", 0.5, 0.5, 0.5], ["Se", "32e", 0.2594, 0.2594, 0.2594]], "relaxed_in": "r²SCAN", "starting_structure": "a calculated one from the Materials Project", "slab": {"atoms": 84, "thickness_A": 18.2, "surface_cell": {"a": 7.45, "b": 12.9, "gamma": 90.0}}}, "ground_state": {"method": "r²SCAN", "program": "dft", "energy_above_hull_meV_per_atom": 0, "magnetic_order": "ferromagnetic"}, "notes_on_the_results": {"notes": ["The slab, or the cell that it's set against, may not have kept the crystal's state of spins and orbitals, since the slab has under a quarter of that cell's gap. So its figures are unreliable, and none is given as a value.", "The remaining notes are on the crystal's structure and ground state.", "The gap depends on the magnetic order: on the k-points of the final runs in r²SCAN, an order with opposed spins at +9.0 meV per Cr has a gap about 0.4 eV wider than the given order's.", "Without a U, the gap in r²SCAN of a compound with moments on an open d shell can be several times too narrow."], "on_the_method": {"known_error": "None applies, since it gives no value."}}, "run_times": {"this_property": ["The learned potential PET-OMat, first guess at the structure, which DFT may not use (14 atoms): 10 s on 4 vCPUs (AMD EPYC).", "The learned potential PET-OMat, screening and relaxations of candidate slabs, 4 runs: from 62 s (at most 96 atoms, 1 face) to 3.3 min (at most 96 atoms, 7 faces) on 16 vCPUs, summing to 7.3 min.", "r²SCAN single point, 24 runs (spin-polarised): from 34 s (28 atoms, 56 k-points) to 11 min (70 atoms, 48 k-points, cell with vacuum) on 16 vCPUs (AMD EPYC), summing to 84 min.", "r²SCAN single point, 3 runs (14 atoms, spin-polarised): from 58 s (96 k-points) to 90 s (120 k-points) on 4 vCPUs (AMD EPYC), summing to 3.5 min.", "r²SCAN single point (84 atoms, 32 k-points, spin-polarised, cell with vacuum): 9.4 min on 32 vCPUs (AMD EPYC).", "r²SCAN relaxation in a fixed cell, 8 runs (spin-polarised, cell with vacuum): from 1.8 min (56 atoms, 15 k-points, 2 steps) to 7.1 min (70 atoms, 20 k-points, 5 steps) on 16 vCPUs (AMD EPYC), summing to 30 min.", "r²SCAN single point with band energies (84 atoms, 8 k-points, bands at 14 k-points, spin-polarised, cell with vacuum): 10 min on 16 vCPUs (AMD EPYC).", "r²SCAN single point with band energies, 2 runs (14 atoms, bands at 1 k-point, spin-polarised): 14 s (3×3×3 k-mesh) and 20 s (4×4×4 k-mesh) on 4 vCPUs (AMD EPYC).", "HSE06 single point with band energies (14 atoms, 3×3×3 k-mesh, bands at 4 k-points, spin-polarised): 37 s on 16 vCPUs (AMD EPYC).", "PBEsol+U single point, 6 runs (14 atoms, 2×2×2 k-mesh, spin-polarised): 7 to 12 s each on 4 vCPUs (AMD EPYC), summing to 57 s.", "PBEsol+U search for the lowest filling of the orbitals (14 atoms, 2×2×2 k-mesh, spin-polarised, light settings): 6 s on 4 vCPUs (AMD EPYC).", "HSE06 single point with band energies (14 atoms, 3×3×3 k-mesh, bands at 4 k-points, spin-polarised): 2.4 min on 16 vCPUs (AMD EPYC).", "HSE06 single point, out of memory (56 atoms, 6 k-points, spin-polarised, cell with vacuum): 41 s on 32 vCPUs (AMD EPYC).", "HSE06 single point, unfinished (56 atoms, 6 k-points, spin-polarised, cell with vacuum): 5.0 h on 32 vCPUs (AMD EPYC).", "HSE06 single point (42 atoms, 6 k-points, spin-polarised, cell with vacuum): 76 min on 32 vCPUs (AMD EPYC).", "Together these used 242 vCPU-hours.", "These runs were for 6 cuts of its faces together."]}}